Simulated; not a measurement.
{"series": "Monolayers with Cr on the site of a cation beside H as an adatom", "what_changes": "the host", "about": "These values are gathered from the members' own records, and the series may have further members that aren't given here. A pair of members is compared in the methods that have both. The methods disagree on it if two put it in opposite orders, each by more than any stated margin, and it's otherwise too close to tell if one is within that margin. Signs are counted likewise. A percentage is null where the mean size is within the margin. Agreement between methods doesn't show that they're right.", "quantities": [{"quantity": "the neutral defect's formation energy, with every element from its own phase, in eV", "methods_and_checks": ["Plane-wave DFT, of single defects or pairs in free-standing monolayers, in cells of 72 to 252 sites at Γ, with no spin–orbit coupling. Each charge's lowest shape and spin was searched for, and charged cells are corrected to a lone defect. HSE06, r²SCAN+rVV10 and rev-vdW-DF2 are relaxed on their own lattices. The screened hybrid, whose exact exchange follows the sheet's screening, is a single point on HSE06's structure. X_Y is X on a site of Y, v a vacancy, ad an adatom and i an interstitial. The levels missed their lab check, by about 15% of the gap against 12 that were measured on substrates, and ordered those no better than chance. HSE06's type of doping was right in 24 of 26 cases. No formation energy was checked against a measurement."], "members": [{"member": "Cr_Mo–H_ad in MoS₂", "note": "Its reservoir is a metal that HSE06 suits poorly.", "HSE06": 2.32, "r²SCAN+rVV10": 1.85, "rev-vdW-DF2": 1.85}, {"member": "Cr_W–H_ad in WS₂", "note": "Its reservoir is a metal that HSE06 suits poorly.", "HSE06": 2.21, "r²SCAN+rVV10": 1.71, "rev-vdW-DF2": 1.72}, {"member": "Cr_W–H_ad in WSe₂", "note": "Its reservoir is a metal that HSE06 suits poorly. At the charge 0 the same atoms were 0.6 eV lower as another defect, in HSE06, which isn't counted.", "HSE06": 1.96, "r²SCAN+rVV10": 1.57, "rev-vdW-DF2": 1.66}, {"member": "Cr_Mo–H_ad in MoSe₂", "note": "Its reservoir is a metal that HSE06 suits poorly. At the charge 0 the same atoms were 0.4 eV lower as another defect, in HSE06, which isn't counted.", "HSE06": 2.22, "r²SCAN+rVV10": 1.89, "rev-vdW-DF2": 1.96}, {"member": "Cr_Mo–H_ad in MoTe₂", "note": "Its reservoir is a metal that HSE06 suits poorly. At the charge 0 the same atoms were 0.8 eV lower as another defect, in HSE06, which isn't counted.", "HSE06": 1.77, "r²SCAN+rVV10": 1.63, "rev-vdW-DF2": 1.84}, {"member": "Cr_Pt–H_ad in PtSe₂", "note": "Its reservoir is a metal that HSE06 suits poorly.", "HSE06": -0.14, "r²SCAN+rVV10": -0.25, "rev-vdW-DF2": 0.44}], "agreement": {"margin": 0.1, "all methods": {"on_each_member's_sign": {"agree": 5, "disagree": 1}, "on_each_pair's_order": {"agree": 9, "disagree": 2, "too_close_to_tell": 4}}, "r²SCAN+rVV10 against HSE06": {"on_each_member's_sign": {"agree": 6, "disagree": 0}, "on_each_pair's_order": {"agree": 11, "disagree": 0, "too_close_to_tell": 4}, "mean_difference": -0.323, "mean_absolute_difference_as_percent_of_the_mean_size": 18.3, "mean_absolute_difference_in_changes_between_members_as_percent_of_their_mean_size": 21.6}, "rev-vdW-DF2 against HSE06": {"on_each_member's_sign": {"agree": 5, "disagree": 1}, "on_each_pair's_order": {"agree": 9, "disagree": 2, "too_close_to_tell": 4}, "mean_difference": -0.145, "mean_absolute_difference_as_percent_of_the_mean_size": 20.4, "mean_absolute_difference_in_changes_between_members_as_percent_of_their_mean_size": 50.4}}}, {"quantity": "the (+1/0) level, in eV above the middle of each method's own gap", "methods_and_checks": ["Plane-wave DFT, of single defects or pairs in free-standing monolayers, in cells of 72 to 252 sites at Γ, with no spin–orbit coupling. Each charge's lowest shape and spin was searched for, and charged cells are corrected to a lone defect. HSE06, r²SCAN+rVV10 and rev-vdW-DF2 are relaxed on their own lattices. The screened hybrid, whose exact exchange follows the sheet's screening, is a single point on HSE06's structure. X_Y is X on a site of Y, v a vacancy, ad an adatom and i an interstitial. The levels missed their lab check, by about 15% of the gap against 12 that were measured on substrates, and ordered those no better than chance. HSE06's type of doping was right in 24 of 26 cases. No formation energy was checked against a measurement."], "members": [{"member": "Cr_Mo–H_ad in MoS₂", "note": "HSE06's gap is 2.22 eV.", "HSE06": -0.75, "screened hybrid": -0.65, "r²SCAN+rVV10": -0.58, "rev-vdW-DF2": -0.3}, {"member": "Cr_W–H_ad in WS₂", "note": "HSE06's gap is 2.36 eV.", "HSE06": -1.02, "screened hybrid": -0.92, "r²SCAN+rVV10": -0.8, "rev-vdW-DF2": -0.54}, {"member": "Cr_W–H_ad in WSe₂", "note": "HSE06's gap is 2.08 eV. At the charge +1 the same atoms were 0.8 eV lower as another defect, in r²SCAN+rVV10's rough search, which isn't counted. At the charge 0 the same atoms were 0.6 eV lower as another defect, in HSE06, which isn't counted.", "HSE06": -1.15, "screened hybrid": -1.08, "r²SCAN+rVV10": -0.99, "rev-vdW-DF2": -0.72}, {"member": "Cr_Mo–H_ad in MoSe₂", "note": "HSE06's gap is 1.98 eV. At the charge +1 the same atoms were 0.6 eV lower as another defect, in r²SCAN+rVV10's rough search, which isn't counted. At the charge 0 the same atoms were 0.4 eV lower as another defect, in HSE06, which isn't counted.", "HSE06": -0.9, "screened hybrid": -0.84, "r²SCAN+rVV10": -0.76, "rev-vdW-DF2": -0.51}, {"member": "Cr_Mo–H_ad in MoTe₂", "note": "HSE06's gap is 1.57 eV. At the charge +1 the same atoms were 0.8 eV lower as another defect, in r²SCAN+rVV10's rough search, which isn't counted. At the charge 0 the same atoms were 0.8 eV lower as another defect, in HSE06, which isn't counted.", "HSE06": -0.67, "screened hybrid": -0.53, "r²SCAN+rVV10": -0.46, "rev-vdW-DF2": -0.23}, {"member": "Cr_Pt–H_ad in PtSe₂", "note": "HSE06's gap is 1.98 eV.", "HSE06": -1.12, "screened hybrid": -1.0, "r²SCAN+rVV10": -0.93, "rev-vdW-DF2": -0.57}], "agreement": {"margin": 0.1, "all methods": {"on_each_member's_sign": {"agree": 6, "disagree": 0}, "on_each_pair's_order": {"agree": 10, "disagree": 0, "too_close_to_tell": 5}}, "screened hybrid against HSE06": {"on_each_member's_sign": {"agree": 6, "disagree": 0}, "on_each_pair's_order": {"agree": 11, "disagree": 0, "too_close_to_tell": 4}, "mean_difference": 0.0983, "mean_absolute_difference_as_percent_of_the_mean_size": 10.5, "mean_absolute_difference_in_changes_between_members_as_percent_of_their_mean_size": 15.2}, "r²SCAN+rVV10 against HSE06": {"on_each_member's_sign": {"agree": 6, "disagree": 0}, "on_each_pair's_order": {"agree": 11, "disagree": 0, "too_close_to_tell": 4}, "mean_difference": 0.182, "mean_absolute_difference_as_percent_of_the_mean_size": 19.4, "mean_absolute_difference_in_changes_between_members_as_percent_of_their_mean_size": 15.7}, "rev-vdW-DF2 against HSE06": {"on_each_member's_sign": {"agree": 6, "disagree": 0}, "on_each_pair's_order": {"agree": 10, "disagree": 0, "too_close_to_tell": 5}, "mean_difference": 0.457, "mean_absolute_difference_as_percent_of_the_mean_size": 48.8, "mean_absolute_difference_in_changes_between_members_as_percent_of_their_mean_size": 26.4}}}, {"quantity": "the (0/-1) level, in eV above the middle of each method's own gap", "methods_and_checks": ["Plane-wave DFT, of single defects or pairs in free-standing monolayers, in cells of 72 to 252 sites at Γ, with no spin–orbit coupling. Each charge's lowest shape and spin was searched for, and charged cells are corrected to a lone defect. HSE06, r²SCAN+rVV10 and rev-vdW-DF2 are relaxed on their own lattices. The screened hybrid, whose exact exchange follows the sheet's screening, is a single point on HSE06's structure. X_Y is X on a site of Y, v a vacancy, ad an adatom and i an interstitial. The levels missed their lab check, by about 15% of the gap against 12 that were measured on substrates, and ordered those no better than chance. HSE06's type of doping was right in 24 of 26 cases. No formation energy was checked against a measurement."], "members": [{"member": "Cr_Mo–H_ad in MoS₂", "note": "HSE06's gap is 2.22 eV.", "HSE06": 0.63, "screened hybrid": 0.75, "r²SCAN+rVV10": 0.75, "rev-vdW-DF2": 0.95}, {"member": "Cr_W–H_ad in WS₂", "note": "HSE06's gap is 2.36 eV.", "HSE06": 0.56, "screened hybrid": 0.66, "r²SCAN+rVV10": 0.73, "rev-vdW-DF2": 0.9}, {"member": "Cr_W–H_ad in WSe₂", "note": "HSE06's gap is 2.08 eV. At the charge 0 the same atoms were 0.6 eV lower as another defect, in HSE06, which isn't counted. At the charge -1 the same atoms were 0.5 eV lower as another defect, in r²SCAN+rVV10's rough search, which isn't counted.", "HSE06": 0.4, "screened hybrid": 0.48, "r²SCAN+rVV10": 0.52, "rev-vdW-DF2": 0.67}, {"member": "Cr_Mo–H_ad in MoSe₂", "note": "HSE06's gap is 1.98 eV. At the charge 0 the same atoms were 0.4 eV lower as another defect, in HSE06, which isn't counted. At the charge -1 the same atoms were 0.3 eV lower as another defect, in r²SCAN+rVV10's rough search, which isn't counted.", "HSE06": 0.45, "screened hybrid": 0.55, "r²SCAN+rVV10": 0.56, "rev-vdW-DF2": 0.71}, {"member": "Cr_Mo–H_ad in MoTe₂", "note": "HSE06's gap is 1.57 eV. At the charge 0 the same atoms were 0.8 eV lower as another defect, in HSE06, which isn't counted. At the charge -1 the same atoms were 0.7 eV lower as another defect, in r²SCAN+rVV10's rough search, which isn't counted.", "HSE06": 0.21, "screened hybrid": 0.32, "r²SCAN+rVV10": 0.33, "rev-vdW-DF2": 0.45}, {"member": "Cr_Pt–H_ad in PtSe₂", "note": "HSE06's gap is 1.98 eV.", "HSE06": 0.75, "screened hybrid": 0.76, "r²SCAN+rVV10": 0.75, "rev-vdW-DF2": 0.77}], "agreement": {"margin": 0.1, "all methods": {"on_each_member's_sign": {"agree": 6, "disagree": 0}, "on_each_pair's_order": {"agree": 9, "disagree": 2, "too_close_to_tell": 4}}, "screened hybrid against HSE06": {"on_each_member's_sign": {"agree": 6, "disagree": 0}, "on_each_pair's_order": {"agree": 11, "disagree": 0, "too_close_to_tell": 4}, "mean_difference": 0.0867, "mean_absolute_difference_as_percent_of_the_mean_size": 17.3, "mean_absolute_difference_in_changes_between_members_as_percent_of_their_mean_size": 18.3}, "r²SCAN+rVV10 against HSE06": {"on_each_member's_sign": {"agree": 6, "disagree": 0}, "on_each_pair's_order": {"agree": 11, "disagree": 0, "too_close_to_tell": 4}, "mean_difference": 0.107, "mean_absolute_difference_as_percent_of_the_mean_size": 21.3, "mean_absolute_difference_in_changes_between_members_as_percent_of_their_mean_size": 25.1}, "rev-vdW-DF2 against HSE06": {"on_each_member's_sign": {"agree": 6, "disagree": 0}, "on_each_pair's_order": {"agree": 9, "disagree": 2, "too_close_to_tell": 4}, "mean_difference": 0.242, "mean_absolute_difference_as_percent_of_the_mean_size": 48.3, "mean_absolute_difference_in_changes_between_members_as_percent_of_their_mean_size": 52.9}}}]}